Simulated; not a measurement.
{"formula": "Ba3Ti3O6(BO3)2", "space_group": "P-62m", "property": "refractive index and optical absorption", "method": {"name": "r²SCAN by independent particles, moved to HSE06's gap, without excitons, local fields, phonons or spin–orbit coupling", "program": "dft", "known_error": "In our tests on 54 crystals with direct gaps over 1.2 eV, it missed the refractive index measured below the gap by 3% on average, while Abbe numbers were about a quarter too high, and absorption near the edge was often only half the measured."}, "notes": ["The onsets share the error of HSE06's gap. In our tests on 25 oxides of early transition metals to which it gave 2 to 4 eV, HSE06 missed the measured gap, mostly an edge of absorption, by 0.4 eV on average, and was usually too wide.", "The remaining notes are on the crystal's structure and ground state.", "The gap in r²SCAN is typically 20 to 30% too narrow, by our tests."], "values": {"refractive_index_at_long_wavelengths": 2.05, "electronic_permittivity": 4.2, "refractive_index_at_589_nm": 2.11, "refractive_index_at_589_nm_by_polarisation": {"across c": 2.06, "along c": 2.21}, "birefringence_at_long_wavelengths": 0.129, "birefringence_at_589_nm": 0.156, "abbe_number": 24, "onset_of_direct_absorption_at_1_per_μm_eV": 4.18, "onset_above_band_gap_eV": 0.45, "onset_of_direct_absorption_at_10_per_μm_eV": 4.72, "direct_absorption_at_589_nm_per_μm": 0, "efficiency_of_an_ideal_solar_cell_0.5_μm_thick_by_direct_absorption_percent": 0.0}, "structure": {"cell": {"a": 8.8, "c": 3.814}, "sites": [["Ba", "3f", 0.4041, 0, 0], ["Ti", "3g", 0.7657, 0, 0.5], ["B", "2d", "1/3", "2/3", 0.5], ["O", "3f", 0.7363, 0, 0], ["O", "3g", 0.1854, 0, 0.5], ["O", "6k", 0.1859, 0.6813, 0.5]], "relaxed_in": "r²SCAN", "starting_structure": "a measured one from the Crystallography Open Database"}, "ground_state": {"method": "r²SCAN", "program": "dft", "energy_above_hull_meV_per_atom": 14, "magnetic_order": "none"}, "notes_on_the_results": {"notes": ["Every transition is moved up by 1.15 eV, which makes the least direct gap 4.15 eV, as in HSE06. The band gap in HSE06 is 3.73 eV, and without phonons nothing is absorbed between the two.", "The transition across r²SCAN's least direct gap, at Γ, is weak: its Kane energy 2|p|²/m is 0.71 eV, as a mean over polarisations (0.00 across c and 2.1 along c). The first transition at that point whose mean Kane energy is 1 eV or more lies 0.76 eV higher.", "Some polarisation reaches 1 per μm at 4.15 eV, and at 4.50 eV all of them do, a spread of 0.34 eV. By axis, it is first reached at 4.50 eV across c and 4.15 eV along c.", "Up to 11 eV, the mean ε₂, smoothed, has peaks of 5.7 at 5.1 eV, 5.8 at 5.9 eV, 3.5 at 8.6 eV and 4.8 at 10.5 eV."]}, "run_times": {"this_property": ["HSE06 single point with band energies (20 atoms, 54 k-points, bands at 1 k-point): 72 s on 16 vCPUs (Intel Xeon).", "r²SCAN single point with independent-particle optics, 2 runs (20 atoms, 128 k-points): 33 s (1 k-point for the optics, 61 empty bands) and 17 min (87 empty bands) on 4 vCPUs (AMD EPYC).", "Together these used 90 vCPU-minutes."]}}